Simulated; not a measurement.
{"formula": "Tb2Ni5C3", "space_group": "P4/mbm", "property": "orbital make-up of the electronic states", "method": {"name": "r²SCAN, with Löwdin's projections of the states", "program": "our DFT code", "known_error": "In our tests on 61 crystals, our DFT code and VASP agreed within 0.05 eV on a centre and 1 point on a share nine times in ten, but another choice of orbitals often changes a share by 10 to 60% of itself, and typically moves a centre by 0.1 eV, or by 0.3 for an early metal's d and 0.7 for a metal's p."}, "notes": ["Our DFT code projects the states on free atoms' orbitals, made orthogonal by Löwdin's method, and our own script averages over energy, so counts and shares are approximate.", "A shell's centre is the mean energy of the middle 80% of its filled states, over all its element's atoms, and its marks are the means around their 10% and 90% points. Its count includes its share of the bonds, so a formally empty shell has one too.", "Energies are from the Fermi level, and states are counted down to −12 eV, or −17 for Tb 5d and C 2p. A shell may have gaps between its marks, so its centre is a mean and needn't be a level. Weight in a distant band can pull a mark far out, and the centre too.", "Densities of states are of both spins, and are converged to about 5%, except beside narrow peaks and in dips. Those at the Fermi level are averaged over about 0.1 eV, so beside a steep edge they take in its tail.", "The rest of the states lies in shells that aren't named, such as most elements' outer s, or in no orbital, as between the atoms. Most metals' empty p shells aren't projected on, so their neighbours' counts and shares take in part of that weight.", "The d shell of Tb is wide enough to take in part of the neighbours' states, so its weight in the filled states and at the Fermi level can be too high.", "The remaining notes are on the crystal's structure and ground state.", "Tb is calculated as trivalent, with its 4f electrons held in the core, so their moment and levels are left out. Its PAW file is pslibrary's, regenerated with an added f projector that was set by agreement with VASP."], "values": {"filled_shells": {"Tb 5d": {"electrons_per_atom": 2.1, "centre_eV": -2.92, "lower_mark_eV": -7.6, "upper_mark_eV": -0.6}, "Ni 3d": {"electrons_per_atom": 8.7, "centre_eV": -2.23, "lower_mark_eV": -4.2, "upper_mark_eV": -0.9}, "C 2p": {"electrons_per_atom": 3.4, "centre_eV": -5.46, "lower_mark_eV": -8.6, "upper_mark_eV": -1.7}}, "states_at_the_fermi_level_per_eV_per_atom": 0.28, "mean_states_per_eV_per_atom_in_ranges_from_the_fermi_level": {"−1.5 to 0 eV": 0.83, "−0.3 to 0 eV": 0.47, "0 to 0.3 eV": 0.26, "0 to 1.5 eV": 0.37}, "shares_at_the_fermi_level_percent": {"Ni 3d": 56, "C 2p": 17, "Tb 5d": 14, "the rest": 13}, "states_at_the_fermi_level_per_eV_per_atom_of_its_element": {"Tb 5d": 0.19, "Ni 3d": 0.31, "C 2p": 0.15}}, "structure": {"cell": {"a": 8.16, "c": 3.821}, "sites": [["Tb", "4g", 0.1574, 0.6574, 0], ["Ni", "2a", 0, 0, 0], ["Ni", "8j", 0.078, 0.212, 0.5], ["C", "2b", 0, 0, 0.5], ["C", "4h", 0.4409, 0.9409, 0.5]], "relaxed_in": "r²SCAN", "starting_structure": "a calculated one from the Open Quantum Materials Database"}, "ground_state": {"method": "r²SCAN", "program": "our DFT code", "energy_above_hull_meV_per_atom": 0, "magnetic_order_without_4f_moments": "none"}, "notes_on_the_results": {"notes": ["Within 1.5 eV of the Fermi level the density of states, per eV and atom and averaged over about 0.1 eV, is highest (1.50) at the lower end of that range. Within 1.5 eV of the Fermi level it is lowest (0.25) at +0.05 eV."]}, "run_times": {"this_property": ["Our DFT code, r²SCAN single point with density of states (20 atoms, 225 k-points, 1,088-point k-mesh for the density of states): 46 s on 16 vCPUs (AMD EPYC)."]}}